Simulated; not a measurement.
{"formula": "CuMoO3F2", "space_group": "P2_1/m", "property": "lattice thermal conductivity", "of": {"temperature_K": 300}, "method": {"name": "the phonons' Boltzmann equation with three-phonon, four-phonon and isotope scattering but none by spins, and wave-like tunnelling between branches, on forces from r²SCAN", "program": "The DFT code, phono3py 4.13 and FourPhonon 1.3, with our own scripts for the force constants", "known_error": "In our test of r²SCAN near 300 K on 7 crystals with such strongly damped phonons, it was typically a factor of 1.4 from the measured value, and mostly too low. None of those was a metal or a magnet, or held hydrogen."}, "notes": ["The crystal is taken as perfectly ordered, and any mixing of its elements on one kind of site, as in a solid solution, would usually lower the conductivity, and greatly if their masses differ widely.", "The conductivity is a mean over directions, for the perfect lattice as it is at 0 K, whether or not that survives to this temperature.", "The force constants were fitted to the forces in 50 randomly displaced supercells, with Born charges found by perturbation theory with PBEsol+U, on the crystal as relaxed in that, with a U of 7 eV on Cu and 4.38 eV on Mo.", "The forces are those of the antiferromagnetic state that was calculated, at 0 K. Heat that the spins carry is left out, and so is their scattering of phonons. That scattering would lower the lattice's part, above all where the spins are disordered. In our test at 300 K, MnF₂, MnO and MnTe, and NiO and Fe₂O₃ with a U, came out at 0.7 to 1.4 times their measured conductivities, but Cr₂O₃ at 3.4 times.", "The strongest bonds set the cubic forces' share, which says little of a loosely held atom.", "The carriers' medians are weighted by the heat that each mode carries, and that of the free path needn't be the product of the other two. These medians follow whichever modes still carry the heat, so more scattering can raise them.", "The carriers' speed along a direction is only its part that way, and the figures that name no direction are of the mean.", "Branches are counted from the lowest at each wavevector.", "The phonons' mesh has 585 wavevectors, and a listed mode's share of the heat is that of all its equivalent wavevectors together. The modes nearest Γ also stand for the longer waves that the mesh misses, so their shares, and those of the lowest frequencies, depend on the mesh. The four-phonon rates are sampled at random, so the lifetime and share of a mode that is scattered mostly that way can be far off.", "Tunnelling between branches is in the conductivity, and is left out of the shares of the heat and of the medians.", "An element's sites are numbered in the order in which the structure lists them.", "The heat capacity and the diffusivity too are the vibrations' alone.", "Wavevectors q are in the reciprocal axes of the conventional cell.", "The remaining notes are on the crystal's structure and ground state.", "r²SCAN can choose the wrong magnetic order, or give one to a crystal that really has none."], "caution": "Some of these results are doubtful; see the notes after them.", "structure": {"cell": {"a": 3.656, "b": 9.633, "c": 5.223, "beta": 105.74}, "sites": [["Cu", "2a", 0, 0, 0], ["Mo", "2e", 0.2147, 0.25, 0.5277], ["O", "2e", 0.7442, 0.25, 0.6191], ["O", "4f", 0.1247, 0.1106, 0.3097], ["F", "4f", 0.3402, 0.1085, 0.8577]], "relaxed_in": "r²SCAN", "starting_structure": "a calculated one from the Open Quantum Materials Database"}, "values": {"conductivity_W_per_m_K": 3.1, "conductivity_by_axis_W_per_m_K": {"a": 3.6, "b": 2.1, "c": 4.0}, "principal_conductivities_W_per_m_K": [2.1, 2.7, 4.4], "isotopically_pure_conductivity_W_per_m_K": 3.1, "conductivity_in_100_nm_grains_W_per_m_K": 2.8, "conductivity_by_axis_within_one_100_nm_grain_W_per_m_K": {"a": 3.3, "b": 2.0, "c": 3.5}, "frequency_below_which_heat_is_carried_in_100_nm_grains_cm-1": {"50%": 103, "90%": 612}, "percent_of_heat_by_the_lowest_three_branches_in_100_nm_grains": 38, "lattice_thermal_diffusivity_mm2_per_s": 1.2, "isochoric_heat_capacity_MJ_per_m3_K": 2.54, "heat_carriers": {"median_free_path_nm": 3.4, "median_speed_km_per_s": 2.7, "median_lifetime_ps": 1.3, "percent_of_heat_capacity_that_carries_half_the_heat": 4.6}, "heat_carriers_along_the_best_direction": {"median_speed_km_per_s": 2.2, "median_lifetime_ps": 1.4, "percent_of_heat_capacity_that_carries_half_the_heat": 2.5}, "heat_carriers_along_the_worst_direction": {"median_speed_km_per_s": 1.6, "median_lifetime_ps": 1.2, "percent_of_heat_capacity_that_carries_half_the_heat": 2.4}, "frequency_below_which_heat_is_carried_cm-1": {"50%": 89, "90%": 604}, "percent_of_heat_by_frequency_cm-1": {"0 to 100": 53, "100 to 200": 19, "200 to 300": 7, "300 to 400": 8, "400 to 500": 2, "500 to 600": 0, "600 to 700": 6, "over 700": 5}, "percent_of_heat_by_branch": {"1": 22, "2": 16, "3": 6, "4": 6, "5": 4, "6": 4, "7 to 42": 43}, "modes_that_carry_the_most_heat": [{"branch": 1, "at": "q = (0, 0, 1/9)", "equivalent_wavevectors": 2, "frequency_cm-1": 19, "speed_km_per_s": 2.7, "lifetime_ps": 34, "percent_of_heat": 1.5}, {"branch": 3, "at": "q = (0, 0, 1/9)", "equivalent_wavevectors": 2, "frequency_cm-1": 42, "speed_km_per_s": 5.8, "lifetime_ps": 6.6, "percent_of_heat": 1.4}, {"branch": 1, "at": "q = (1/13, 1/5, 0)", "equivalent_wavevectors": 4, "frequency_cm-1": 27, "speed_km_per_s": 3.4, "lifetime_ps": 11, "percent_of_heat": 1.3}, {"branch": 2, "at": "q = (1/13, 1/5, 0)", "equivalent_wavevectors": 4, "frequency_cm-1": 36, "speed_km_per_s": 3.9, "lifetime_ps": 8.2, "percent_of_heat": 1.3}, {"branch": 1, "at": "q = (0, 1/5, 1/9)", "equivalent_wavevectors": 4, "frequency_cm-1": 20, "speed_km_per_s": 2.4, "lifetime_ps": 20, "percent_of_heat": 1.2}, {"branch": 1, "at": "q = (1/13, 0, 0)", "equivalent_wavevectors": 2, "frequency_cm-1": 18, "speed_km_per_s": 2.7, "lifetime_ps": 28, "percent_of_heat": 1.2}, {"branch": 2, "at": "q = (0, 1/5, 1/9)", "equivalent_wavevectors": 4, "frequency_cm-1": 29, "speed_km_per_s": 2.7, "lifetime_ps": 16, "percent_of_heat": 1.2}, {"branch": 1, "at": "q = (0, 1/5, 0)", "equivalent_wavevectors": 2, "frequency_cm-1": 20, "speed_km_per_s": 2.8, "lifetime_ps": 23, "percent_of_heat": 1.0}], "heat_capacity_weighted_anharmonic_linewidth_percent_of_frequency": 4.4, "cubic_forces_at_classical_thermal_displacements_percent_of_harmonic": 15, "four_phonon_percent_of_heat_carrying_phonons_scattering": 16, "tunnelling_percent_of_conductivity": 19}, "ground_state": {"method": "r²SCAN", "program": "dft", "energy_above_hull_meV_per_atom": 0, "magnetic_order": "antiferromagnetic"}, "notes_on_the_results": {"notes": ["The direction of the lowest principal value lies along b.", "The conductivity would be 20% higher without four-phonon scattering, and 2% lower in the relaxation-time approximation.", "Our own correction for the longest sound waves, which phono3py's mesh samples poorly, gives 7% of the conductivity.", "The grains' walls are taken to scatter every phonon. The conductivity in grains includes 0.58 W/(m K) of tunnelling, which was calculated again with the walls' scattering added to the modes' widths. The values by axis within one grain include tunnelling.", "Tunnelling isn't calculated again for the mean values without four-phonon scattering and with one isotope of each element, but is held at 0.58 W/(m K).", "By the fitted force constants, the lowest optical mode at Γ is 43 cm⁻¹, with 50% of its kinetic energy on O (49% on O2), 34% on F and 16% on Mo; and the lowest mode of the waves that double the cell, at q = (1/2, 0, 0), is 4 cm⁻¹, with 38% of its kinetic energy on O (19% on O2 and 19% on O1), 34% on Cu and 23% on F. Under 40 cm⁻¹ the fit can be off by tens of cm⁻¹, and can hide a weak instability. A mode can be low because its atoms are heavy, so these shares needn't show which atom is held most loosely.", "At 300 K its phonons are strongly damped. Heat then also shifts their frequencies, which is left out, and can change the value by a third or more.", "In its harmonic spectrum, by frozen waves, a mode at Γ or on the zone's boundary is too soft, beside the calculation's noise, to be sure of its frequency or that it's real.", "The remaining notes are on the crystal's structure and ground state.", "Without a U, the gap in r²SCAN of a compound with moments on an open d shell can be several times too narrow."]}, "run_times": {"this_property": ["Drawing of randomly displaced supercells: 2 s on 4 vCPUs (AMD EPYC).", "r²SCAN single point, 54 runs (spin-polarised): from 27 s (84 atoms, 2×2×2 k-mesh) to 4.4 min (140 atoms, 18 k-points) on 16 vCPUs (AMD EPYC), summing to 66 min.", "PBEsol+U single point, 2 runs (28 atoms, 28 k-points, spin-polarised): 18 to 30 s each on 4 vCPUs (AMD EPYC).", "PBEsol+U single point (28 atoms, 108 k-points, spin-polarised): 23 s on 16 vCPUs (AMD EPYC).", "PBEsol+U search for the lowest filling of the orbitals (28 atoms, 8 k-points, spin-polarised, light settings): 49 s on 4 vCPUs (AMD EPYC).", "PBEsol+U relaxation (28 atoms, 28 k-points, spin-polarised, 6 steps): 11 s on 16 vCPUs (AMD EPYC).", "PBEsol+U single point with band energies, 2 runs (28 atoms, 108 k-points, spin-polarised): 29 s (bands at 44 k-points) and 42 s (bands at 88 k-points) on 16 vCPUs (AMD EPYC).", "PBEsol+U DFPT permittivity and Born charges with their ground state (28 atoms, 40 k-points, further k-points of its own for the field's response, spin-polarised): 58 s on 16 vCPUs (AMD EPYC).", "phono3py and FourPhonon, phonon Boltzmann transport with three-phonon scattering and randomly sampled four-phonon processes, after a fit of force constants to given forces (14 atoms, 585 three-phonon q-points): 7.6 min on 16 vCPUs (AMD EPYC).", "Together these used 20 vCPU-hours."]}}